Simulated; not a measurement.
{"formula": "Ba2SrAl2Sb4", "space_group": "C2/m", "property": "effective masses", "method": {"name": "r²SCAN+rVV10 without spin–orbit coupling or phonons, as the bare bands' conductivity masses, averaged over each edge's carriers at 300 K", "program": "The DFT code and BoltzTraP2 26.3.1", "known_error": "Our tests don't cover masses that fail their checks, or that are from a gap under 0.1 eV."}, "caution": "Some of these results are doubtful; see the notes after them.", "values": {"electron_mass_mₑ": null, "hole_mass_mₑ": null}, "structure": {"cell": {"a": 17.129, "b": 4.473, "c": 8.34, "beta": 109.81}, "sites": [["Ba", "4i", 0.1258, 0, 0.5483], ["Sr", "2a", 0, 0, 0], ["Al", "4i", 0.3299, 0, 0.024], ["Sb", "4i", 0.2117, 0, 0.1875], ["Sb", "4i", 0.4753, 0, 0.2663]], "relaxed_in": "r²SCAN+rVV10", "starting_structure": "a calculated one from the Alexandria database"}, "ground_state": {"method": "r²SCAN+rVV10", "program": "dft", "energy_above_hull_meV_per_atom": 15, "magnetic_order": "none"}, "notes_on_the_results": {"notes": ["Carrier masses, by BoltzTraP2 on the DFT code's bands in r²SCAN+rVV10 without spin–orbit coupling, whose gap is 0.05 eV. They are averaged over the carriers in all of a band edge's valleys at 300 K, with one relaxation time. Below, k is in the reciprocal axes of the conventional cell. The figures in these notes are only a guide, and aren't given as values.", "Electrons, whose edge lies at the zone-boundary point k = (1, 0, 0): 0.12 mₑ along b, 0.55 at 6° from the normal to the ab plane and 1.71 at 6° from a, with a harmonic mean of 0.27. Their density-of-states mass, with all bands and valleys, is 0.43 mₑ. At the edge's own wavevector, the next band lies 1.20 eV higher. Among the states within 0.1 eV of the edge, that vertical distance falls to about 0.83 eV.", "Holes, whose edge lies at a point near k = (1, 0.12, 0): 0.26 mₑ at 9° from c, 0.81 along b and 0.86 at 9° from the normal to the bc plane, with a harmonic mean of 0.48. Their density-of-states mass, with all bands and valleys, is 0.86 mₑ. At the edge's own wavevector, the next band lies 0.88 eV lower. Among the states within 0.1 eV of the edge, that vertical distance falls to about 0.48 eV.", "With a gap under 0.1 eV the masses are unsure, since a slight error in the levels could close it, or change a light mass greatly.", "The remaining notes are on the crystal's structure and ground state.", "In r²SCAN+rVV10, a gap as narrow as this crystal's is often half the real one, or less."]}, "run_times": {"this_property": ["r²SCAN+rVV10 single point with band energies, 6 runs (9 atoms, 80 k-points): from 8 s (bands at 58 k-points) to 18 s (bands at 320 k-points) on 16 vCPUs (AMD EPYC), summing to 79 s.", "BoltzTraP2, band interpolation and Boltzmann transport (9 atoms, 3 bands, 570 irreducible k-points): 37 s on 4 vCPUs (AMD EPYC).", "Together these used 24 vCPU-minutes."]}}